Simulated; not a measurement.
{"formula": "NiPt6Sn", "space_group": "P4/mmm", "property": "magnetic ground state among collinear orders", "method": {"name": "r²SCAN", "program": "dft", "known_error": "On metals of V to Ni other than oxides and halides in our tests, it told rightly whether a magnet has a net moment or is an antiferromagnet in 82 of 96, made strong magnets' net moments 14% too large on average, and gave moments to 13 of 22 that have no magnetic order. Its competing phases and elements may have used any of our builds. Put on one zero, their energies agreed within 0.13 meV per atom in nine of ten, but about one magnetic run in fifty ended in another state."}, "notes": ["The moments are spins alone, and a site's is that within a sphere whose radius is about 0.4 of its atom's shortest bond.", "The values with spin–orbit coupling rest on a further run, with no atom moved and the spins started along c. All the others leave it out.", "Plain r²SCAN's moments in the antiferromagnetic metals that we tested were about right where the measured ones are large, but 1 to 2 μB too high where those are about 2 μB or less. Plain r²SCAN also gives moments, small or large, to many metals that have no magnetic order."], "caution": "Some of these results are doubtful; see the notes after them.", "structure": {"cell": {"a": 3.957, "c": 7.872}, "sites": [["Ni", "1a", 0, 0, 0], ["Pt", "1c", 0.5, 0.5, 0], ["Pt", "1d", 0.5, 0.5, 0.5], ["Pt", "4i", 0, 0.5, 0.2382], ["Sn", "1b", 0, 0, 0.5]], "relaxed_in": "r²SCAN", "starting_structure": "a calculated one from the Alexandria database"}, "values": {"magnetic_order": "antiferromagnetic", "kind_of_order_is_decided_in_this_method": true, "net_moment_μB_per_formula_unit": 0.0, "site_moments_μB": {"Ni": [1.32, -1.32]}, "with_spin_orbit": {"sizes_of_spin_moments_μB": {"Ni": 1.27}}, "without_it_on_the_same_k_points": {"sizes_of_spin_moments_μB": {"Ni": 1.32}}, "list_of_orders_from_another_structure_or_filling": [{"order": "the ground state's order (spins opposed in half of the Ni–Ni pairs at 3.94 Å and all at 7.90 Å)", "energy_meV_per_magnetic_atom": -38}, {"order": "spins opposed in all of the Ni–Ni pairs at 3.94 Å and none at 7.90 Å", "energy_meV_per_magnetic_atom": -12.5}, {"order": "spins opposed in all of the Ni–Ni pairs at 3.94 Å and all at 7.90 Å", "energy_meV_per_magnetic_atom": -5.0}, {"order": "parallel spins", "energy_meV_per_magnetic_atom": 0}]}, "ground_state": {"method": "r²SCAN", "program": "dft", "energy_above_hull_meV_per_atom": 44}, "notes_on_the_results": {"notes": ["By their coarse meshes of k-points, the list's energies can be several meV off.", "Spins are opposed in half of the Ni–Ni pairs at 3.96 Å and in all at 5.60 Å. The spins form alternating (101) layers, 3.5 Å apart.", "This is the lowest state found from seven collinear starts. The list's distances and energies, per Ni, are from rougher runs with fewer k-points, on the structure to which parallel spins first relaxed. With the two compared states relaxed and with the full k-points, this state lies 8.3 meV per Ni below parallel spins. The list leaves out further states, from +5.9 up.", "Parallel spins gain 54 meV per Ni by a distortion that changes the crystal's symmetry, to which an opposed order led, and the comparison allows for that.", "In its magnetic order, a distortion strains the crystal by up to 0.9% and shifts atoms by up to 0.04 Å, which is averaged out in the structure that is given.", "The list is from before parallel spins gained 54 meV per Ni, so its differences hold much of that gain, and aren't couplings of the spins."]}}